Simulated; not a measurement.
{"formula": "TiOBr", "space_group": "Pmmn", "property": "a calculation that gave no result", "of": "relaxed structure and ground state", "method": {"name": "AM05", "program": "VASP 6.6.1", "in_general": "The crystal is relaxed with density functional theory in VASP, a plane-wave PAW code, using AM05, a GGA functional, with spin. DFT starts from a learned potential's guess (PET-MAD or PET-OMat) where that lies near the starting structure, and from the starting structure too where the guess goes far. A few collinear magnetic orders are tried wherever a moment survives, and the relaxation keeps the starting symmetry unless such an order lowers it. All this is at 0 K, for perfectly ordered crystals, without zero-point energy, spin–orbit coupling, a Hubbard U or long-range dispersion forces. VASP gives the energies, forces and stresses, and our own optimiser moves the atoms and the cell, with the stress corrected for the finite cutoff."}, "notes": ["Its times may leave out other runs that it had begun."], "structure": {"relaxed_in": null, "starting_structure": "a measured one from the Crystallography Open Database", "before_relaxation": {"space_group": "Pmmn", "origin_choice": 2, "cell": {"a": 3.487, "b": 3.787, "c": 8.529}, "sites": [["Ti", "2a", 0.25, 0.25, 0.1108], ["O", "2b", 0.25, 0.75, 0.055], ["Br", "2b", 0.25, 0.75, 0.672]]}}, "notes_on_the_results": {"notes": ["The electrons did not reach self-consistency."]}, "run_times": {"this_calculation": ["VASP, AM05 single point, 2 runs (6 atoms, 48 k-points, spin-polarised, light settings): 35 to 38 s each on 16 vCPUs (AMD EPYC).", "The learned potential PET-OMat, finite-difference Hessian to precondition DFT's relaxation, 5 runs (6 atoms): 8 to 13 s each on 4 vCPUs, summing to 53 s.", "VASP, AM05 relaxation, with its SCF unconverged, 4 runs (6 atoms): from 12 min (48 k-points) to 48 min (180 k-points, spin-polarised) on 16 vCPUs, summing to 2.1 h.", "VASP, check of an input that wasn't run, unfinished, 2 runs: 2 s each on 16 vCPUs (AMD EPYC).", "VASP, AM05 relaxation, 3 runs (6 atoms, 72 k-points): from 28 min to 40 min (both of those: spin-polarised, 13 steps) on 16 vCPUs, summing to 1.7 h.", "Together these used 61 vCPU-hours."]}}